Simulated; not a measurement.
{"formula": "K3Cd2SbO6", "space_group": "C2/m", "property": "point defect", "of": {"defect": "Sb on Cd's site"}, "method": {"name": "r²SCAN supercell at one k-point, searched from several starting structures in PBEsol, relaxed in VASP, given its energies by single points in our DFT code, corrected for its size, and set against HSE06's band edges", "program": "VASP 6.6.1 for the supercells' structures, with our DFT code for their energies, our DFT code for the band edges and the permittivity, and pydefect 0.10.1 for the correction", "known_error": "This sort of defect wasn't checked systematically, but donors' levels deeper than 0.1 eV were 0.4 eV from measured ones on average, and anion vacancies' 0.6 eV; formation energies were 0.5 eV off for Schottky and Frenkel pairs, nearly all in halides, and a like calculation of neutral oxygen vacancies was 0.8 eV off. All those tests but the oxygen vacancies' had VASP's energies for the supercells, and not our DFT code's. The cells weren't relaxed again in our DFT code, which would usually change the energies only slightly. A capture's relaxation and emission peak are more sensitive to that."}, "notes": ["Charges from +3 to +1 were calculated, in a supercell of 60 atoms whose images lie 9.8 Å apart. There, at one mean-value k-point, away from Γ, VASP relaxed eleven defect structures with PBEsol, and then, with r²SCAN, the best at each charge that the defect held. A relaxation stops, often at its first step in the second functional, once it is predicted to gain under 4 meV more in the first or 8 meV in the second, and that gain is counted. One that runs out of steps may have up to 50 meV left. The size correction (after Kumagai and Oba) uses a static permittivity of 7.8 to 11.8 by axis.", "The remaining notes are on the crystal's structure and ground state.", "The gap of an oxide of Zn, Cd, In or tetravalent Sn in r²SCAN is often half the real one."], "caution": "Some of these results are doubtful; see the notes after them.", "values": {"host_band_gap_eV": 3.33, "stable_charges": [3, 1], "further_charges_may_be_stable": true, "transition_levels": [{"charges": "+3/+1", "above_valence_band_eV": 2.06, "below_conduction_band_eV": 1.27}], "formation_energy_with_fermi_level_at_valence_band_top_eV": {"+3": -5.03, "+2": -2.8, "+1": -0.92}, "formation_energy_with_fermi_level_in_mid_gap_eV": -0.04, "growth_for_these_energies": {"favours_the_defect": "most", "chemical_potentials_from_elements_at_0_K_eV": {"Sb": -0.52, "Cd": -0.29}, "in_equilibrium_with": ["solid KSbO₂ from the Materials Project"]}, "opposite_growth": {"chemical_potentials_from_elements_at_0_K_eV": {"Sb": -5.66, "Cd": -1.41}, "in_equilibrium_with": ["O₂ gas at 1000 K and 1 bar", "solid K₂Cd₂O₃ from the Materials Project"], "adds_to_formation_energy_eV": 4.02}, "capture_of_a_carrier": {"charge_before": 1, "captures": "hole", "zero_phonon_line_eV": 1.88, "relaxation_energy_eV": null, "mean_phonon_energy_meV": null, "huang_rhys_factor": null, "classical_barrier_to_nonradiative_capture_eV": null, "emission_peak_if_radiative_eV": null, "emission_width_at_300_K_eV": null}}, "structure": {"cell": {"a": 5.797, "b": 10.029, "c": 6.353, "beta": 107.64}, "sites": [["K", "2a", 0, 0, 0], ["K", "4g", 0, 0.324, 0], ["Cd", "4h", 0, 0.1659, 0.5], ["Sb", "2d", 0, 0.5, 0.5], ["O", "4i", 0.2735, 0, 0.6895], ["O", "8j", 0.2084, 0.3542, 0.6859]], "relaxed_in": "r²SCAN", "starting_structure": "a calculated one from the Alexandria database"}, "ground_state": {"method": "r²SCAN", "program": "our DFT code", "energy_above_hull_meV_per_atom": 0, "magnetic_order": "none"}, "notes_on_the_results": {"notes": ["Aligned by the mean electrostatic potential, HSE06's valence-band top lies 0.76 eV below r²SCAN's, and its conduction-band bottom 0.24 eV above r²SCAN's, whose gap is 2.32 eV with the supercell's settings. These values leave out spin–orbit coupling, which hardly changes the ground state's gap. Unless it is said below, a deep level stays put while those edges move, so its depth changes by that edge's shift.", "The formation energies and levels are from single points in our DFT code with r²SCAN, at the same k-point, on the structures that VASP relaxed: the perfect cell's and the defect's at charges of +3, +2 and +1. The elements' energies are our DFT code's too, as the chemical potentials are. The structures, the spins, the orbitals that decide which states count, the band masses and the relaxation that follows a capture are VASP's. So are r²SCAN's own gap and band edges above, and the energy by which the perfect crystal traps a carrier, which therefore compares only roughly with the energies here.", "The level (+3/+1) takes more than one electron at once (negative U), and there the charge +2 lies 0.17 eV higher.", "At a charge of +3, it has 6 O at 2.04 Å, where Cd had 6 O at 2.35 Å. At a charge of +1, it has 6 O at 2.30 Å, where Cd had 6 O at 2.35 Å.", "At a charge of +1 the defect can capture a hole from the valence-band top, which frees 1.88 eV. The energy that the atoms then give to phonons is too sensitive to the small forces that were left on the initial structure, so it isn't given, and nor is what follows from it. Any error in HSE06's gap passes into these energies. This capture is at the level (+2/+1), 1.88 eV above the valence-band top and 1.45 eV below the conduction-band bottom. That isn't among the levels above, since the state at a charge of +2 misses being stable by 0.17 eV where it comes nearest. In that state, with one unpaired electron, it has 6 O at 2.15 Å, where Cd had 6 O at 2.35 Å. The hole is taken from its band's edge, though by this method it first traps itself in this crystal, by 0.38 eV, which would lower the zero-phonon line by as much.", "No run was made at a negative charge, since the search stops where PBEsol shows no level of the defect's own for more electrons, so such a state isn't ruled out. No search was made for a distortion that traps its electron on the host's atoms, and one so light is taken to stay free.", "No charge more negative than +1 was calculated. The defect may rearrange again to take more carriers, so which of those are stable isn't known.", "These numbers aren't settled, and are only for information. With the Fermi level at the valence-band top, the formation energy came out at 2.36 eV at a charge of 0. Counted from the valence-band top, the runs put the level (+1/0) at 3.28 eV.", "O₂ is taken as no richer than at 1000 K and 1 bar, and all else is at 0 K. With the Fermi level less than 1.68 eV above the valence-band top its energy is below zero, so it would form until it had pushed the Fermi level back.", "The size correction reaches 2.3 eV, so the energy at a charge of +3 is less sure. Only the nearest neighbours are listed, so longer bonds may be left out. HSE06 often makes so wide a gap too narrow, by a few tenths of an eV or, in the widest, by over 2 eV, so levels may lie further from one edge or both than is given, and one just inside the true gap may be missed. The edges' error also passes into the formation energies of charged states, and of those with a shallow or localised carrier."]}, "run_times": {"this_property": ["Our DFT code, r²SCAN single point, 5 runs: from 14 s (60 atoms, 1 k-point) to 2.3 min (60 atoms, 1 k-point, charged cell) on 4 vCPUs (Intel Xeon), summing to 4.5 min.", "Our DFT code, HSE06 single point with band energies (12 atoms, 63 k-points, bands at 4 k-points): 2.4 min on 16 vCPUs (Intel Xeon).", "Our DFT code, r²SCAN single point with band energies (12 atoms, 5×5×5 k-mesh, bands at 4 k-points): 20 s on 4 vCPUs (Intel Xeon).", "Our DFT code, r²SCAN DFPT Γ-point phonons, permittivity and Born charges with their ground state (12 atoms, 100 k-points, further k-points of its own for the field's response): 39 s on 16 vCPUs (Intel Xeon).", "pydefect, finite-size charge corrections, 16 runs: 1 to 2 s each on 4 vCPUs, summing to 29 s.", "Its runs, timed or not, include those on the perfect crystal, and any on an element, but not those behind its hull of competing phases."]}}